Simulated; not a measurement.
{"formula": "Ho6WO12", "space_group": "R-3", "property": "orbital make-up of the electronic states", "method": {"name": "r²SCAN, with Löwdin's projections of the states", "program": "our DFT code", "known_error": "In our tests on 61 crystals, our DFT code and VASP agreed within 0.05 eV on a centre and 1 point on a share nine times in ten, but another choice of orbitals often changes a share by 10 to 60% of itself, and typically moves a centre by 0.1 eV, or by 0.3 for an early metal's d and 0.7 for a metal's p."}, "notes": ["Our DFT code projects the states on free atoms' orbitals, made orthogonal by Löwdin's method, and our own script averages over energy, so counts and shares are approximate.", "A shell's centre is the mean energy of the middle 80% of its filled states, over all its element's atoms, and its marks are the means around their 10% and 90% points. Its count includes its share of the bonds, so a formally empty shell has one too.", "What a shell has below the lowest energy that is counted, as in the 2s bands of N, O and F, is left out, so its count can be short.", "Energies are from the valence-band top, and states are counted down to −12 eV. A shell may have gaps between its marks, so its centre is a mean and needn't be a level. Weight in a distant band can pull a mark far out, and the centre too.", "The shares of the highest filled and the lowest empty state are means over any states that are degenerate with them. Those within 0.3 eV can differ, since a flatter band nearby can outweigh that state.", "The rest of the states lies in shells that aren't named, such as most elements' outer s, or in no orbital, as between the atoms. Most metals' empty p shells aren't projected on, so their neighbours' counts and shares take in part of that weight.", "The d shell of Ho is wide enough to take in part of the neighbours' states, so its weight in the filled states can be too high.", "These states are calculated without spin–orbit coupling, which would split W 5d.", "The remaining notes are on the crystal's structure and ground state.", "Ho is calculated as trivalent, with its 4f electrons held in the core, so their moment and levels are left out. Its PAW file is pslibrary's, regenerated with an added f projector that was set by agreement with VASP.", "The gap in r²SCAN is usually too narrow, but the 4f levels that are left out, above all Pr's and Tb's, can really lie inside a wide gap, and make the real one narrower still.", "With spin–orbit coupling a gap in r²SCAN is usually too narrow, so it needn't be nearer the real one than the gap without.", "The ground state's values with spin–orbit coupling are our DFT code's without it, plus the changes that VASP finds in r²SCAN, since our DFT code can't add it with our PAW files that hold 4f electrons in the core."], "caution": "The crystal's structure or ground state is in some doubt; see the notes after the results.", "values": {"filled_shells": {"Ho 5d": {"electrons_per_atom": 1.2, "centre_eV": -2.34, "lower_mark_eV": -4.0, "upper_mark_eV": -1.0}, "W 5d": {"electrons_per_atom": 3.0, "centre_eV": -4.46, "lower_mark_eV": -4.9, "upper_mark_eV": -3.1}, "O 2p": {"electrons_per_atom": 4.9, "centre_eV": -1.88, "lower_mark_eV": -4.1, "upper_mark_eV": -0.5}}, "shares_within_0.3_eV_of_the_valence_band_top_percent": {"O 2p": 94, "Ho 5d": 3, "the rest": 3}, "shares_within_0.3_eV_of_the_conduction_band_bottom_percent": {"W 5d": 63, "O 2p": 26, "Ho 5d": 6, "the rest": 5}, "shares_of_the_highest_filled_state_percent": {"O 2p": 95, "Ho 5d": 2, "the rest": 3}, "shares_of_the_lowest_empty_state_percent": {"W 5d": 64, "O 2p": 24, "Ho 5d": 6, "the rest": 6}}, "structure": {"cell": {"a": 9.699, "c": 9.251}, "sites": [["Ho", "18f", 0.0416, 0.2547, 0.643], ["W", "3a", 0, 0, 0], ["O", "18f", 0.0323, 0.2227, 0.3999], ["O", "18f", 0.037, 0.1835, 0.8872]], "relaxed_in": "r²SCAN", "starting_structure": "a measured one from the Crystallography Open Database"}, "ground_state": {"method": "r²SCAN", "program": "our DFT code", "energy_above_hull_meV_per_atom": 0, "magnetic_order_without_4f_moments": "none"}, "notes_on_the_results": {"notes": ["The remaining notes are on the crystal's structure and ground state.", "The ground state's band edges weren't searched for again with spin–orbit coupling, so its gap with that may be too wide."]}, "run_times": {"this_property": ["Our DFT code, r²SCAN single point with density of states (19 atoms, 4×4×4 k-mesh, 9×9×9 k-mesh for the density of states): 24 s on 16 vCPUs (AMD EPYC)."]}}